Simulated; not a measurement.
{"formula": "Y3Rh9GeB2", "space_group": "P-3m1", "property": "Bader charges", "method": {"name": "r²SCAN, with Bader's analysis of the density", "program": "our DFT code", "known_error": "In our tests on over 100 crystals, our DFT code's and VASP's mean charges of an element differed by 0.01 e in the median, and by about 0.3 e at most, in perchlorates, where our DFT code's match a calculation with all the electrons."}, "notes": ["Sites are numbered by element in the order of the structure's list, and are given only where an element's atoms differ by 0.05 e or more.", "A Bader charge is not an oxidation state: in a salt it's usually smaller, and in an alloy it also counts how the atoms share the space.", "Our own script averages the atoms' charges, and gives any maximum of the density on a bond between two like atoms of a non-metal or metalloid to those atoms.", "Electrons between the atoms, as in an electride, count as an atom's unless the density has a maximum there."], "caution": "The crystal's structure or ground state is in some doubt; see the notes after the results.", "values": {"mean_charges_e": {"Y": 1.8, "Rh": -0.63, "Ge": 0.18, "B": 0.03}, "charges_of_unlike_sites_e": {"Rh1": -0.54, "Rh2": -0.67}, "mean_basin_volumes_Å3": {"Y": 14.2, "Rh": 18.8, "Ge": 12.5, "B": 6.1}}, "structure": {"cell": {"a": 6.045, "c": 7.483}, "sites": [["Y", "1a", 0, 0, 0], ["Y", "2d", "1/3", "2/3", 0.3357], ["Rh", "3e", 0.5, 0, 0], ["Rh", "6i", 0.1773, 0.8227, 0.6866], ["Ge", "1b", 0, 0, 0.5], ["B", "2d", "1/3", "2/3", 0.854]], "relaxed_in": "r²SCAN", "starting_structure": "a calculated one from the Alexandria database"}, "ground_state": {"method": "r²SCAN", "program": "our DFT code", "energy_above_hull_meV_per_atom": 96, "magnetic_order": "ferromagnetic", "kind_of_order_is_decided_in_this_method": false}, "notes_on_the_results": {"notes": ["The remaining notes are on the crystal's structure and ground state.", "The magnetic order is undecided, since the lowest states are too close to rank with confidence. DFT often gives a metal weak moments that the real one lacks, so this one's may not be real."]}, "run_times": {"this_property": ["Our DFT code, r²SCAN single point with Bader charges (15 atoms, 448 k-points, spin-polarised): 61 s on 16 vCPUs (Intel Xeon)."]}}